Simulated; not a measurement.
{"formula": "K2Ni2USe4", "space_group": "P-1", "property": "electric field gradients and quadrupole couplings", "method": {"name": "r²SCAN", "program": "our DFT code", "known_error": "In our tests on 74 crystals, none a known magnet or with a U, 83 quadrupole couplings lay typically 10% from the measured ones, but small ones can be far off, and in four salts with nearly degenerate d orbitals Fe's Mössbauer splittings were mostly 1.6 to 3 times too large."}, "notes": ["The gradients are for atoms at rest. Vzz is the tensor's principal value of largest size. A coupling is the size of eQVzz/h, for the isotope's tabulated quadrupole moment Q (Stone, IAEA, INDC(NDS)-0833, 2021). A site's number counts its element's sites in the structure's order.", "Spin–orbit coupling is left out, which can move the gradients at and beside U. In our tests it moved some heavy elements' by next to nothing, and Bi's in Bi₂Se₃ by over half.", "The gradient at Ni is less sure than the known error says. In our repeats of gradients over 0.3 × 10²¹ V/m² that passed our other checks, our DFT code's and VASP's sizes differed by over a quarter at 17 of 48 sites of Ni and 12 of 44 of Ir, against 4% of all others.", "The gradients are those of the magnetic state, whose order, uneven filling of the orbitals or slight distortion can give a site a gradient or an asymmetry that the structure's symmetry forbids. Where it makes a site's atoms differ, the largest is given. An NQR line leaves out the hyperfine field of that order, which would split it.", "The remaining notes are on the crystal's structure and ground state.", "A partly filled 5f shell has several states in r²SCAN, and a calculation can end in one that is up to 0.1 eV per atom above the lowest, with another gap and another ranking of the magnetic orders. In our tests, r²SCAN's volumes for metals with moments on uranium ran from 4% too small to 7% too large. An order of the 5f electrons can distort a crystal far more here than it really does: in our tests it strained a cubic one by 3.5%.", "DFT can miss strong correlation in the 5f bands of uranium, so the real states at the Fermi level may be quite different.", "r²SCAN can give a metal moments that are too large, or that the real one lacks, and can choose the wrong order."], "caution": "Some of these results are doubtful; see the notes after them.", "structure": {"cell": {"a": 4.021, "b": 7.655, "c": 7.924, "alpha": 109.25, "beta": 90.57, "gamma": 104.93}, "sites": [["K", "2i", 0.1377, 0.2675, 0.5592], ["Ni", "2i", 0.3442, 0.6207, 0.0079], ["U", "1a", 0, 0, 0], ["Se", "2i", 0.1832, 0.4037, 0.179], ["Se", "2i", 0.4761, 0.9467, 0.2332]], "relaxed_in": "r²SCAN", "starting_structure": "a calculated one from the Alexandria database"}, "values": {"sites": {"K": {"Vzz_1e21_V_per_m2": -1.16, "asymmetry": 0.3, "Vzz_axis": "at 52° to its shortest bond (to Se)", "isotope": "39K", "quadrupole_coupling_size_MHz": 1.7, "highest_NQR_line_MHz": 0.861}, "Ni": {"Vzz_1e21_V_per_m2": -5.35, "asymmetry": 0.62, "isotope": "61Ni", "quadrupole_coupling_size_MHz": 21.0, "highest_NQR_line_MHz": 11.1}, "U": {"Vzz_1e21_V_per_m2": null}, "Se1": {"Vzz_1e21_V_per_m2": -10.0, "asymmetry": 0.3}, "Se2": {"Vzz_1e21_V_per_m2": 9.5, "asymmetry": 0.19}}}, "ground_state": {"method": "r²SCAN", "program": "our DFT code", "energy_above_hull_meV_per_atom": 43, "magnetic_order": "ferrimagnetic"}, "notes_on_the_results": {"notes": ["In 10²¹ V/m², Vzz comes out as +8.54 (asymmetry 0.21) at U. That isn't given as a value, since the f shell may be partly filled, and this calculation can't be relied on for which of its orbitals are filled.", "At Ni, Se1 and Se2, a coarser mesh of k-points may change the gradient by up to a quarter, or by 0.04 × 10²¹ V/m² where it is small.", "The remaining notes are on the crystal's structure and ground state.", "The crystal's relaxation began in space group C2/m with 9 atoms in the primitive cell, and didn't keep that symmetry.", "The ground state's moments on uranium are the spins alone, without the orbital moments that spin–orbit coupling brings. The real moments on uranium, and their order, may be quite different, and in many such metals they vanish.", "Against the structure on which the magnetic orders were first compared, the lowest one's relaxation strains the crystal by up to 1.0% and shifts atoms by up to 0.14 Å."]}, "run_times": {"this_property": ["Our DFT code, r²SCAN single point with electric field gradients (18 atoms, 441 k-points, spin-polarised): 2.2 h on 32 vCPUs (Intel Xeon).", "Our DFT code, r²SCAN single point with electric field gradients (18 atoms, 240 k-points, spin-polarised): 4.4 min on 16 vCPUs (AMD EPYC).", "Our DFT code, r²SCAN single point with electric field gradients, with its SCF unconverged (18 atoms, 240 k-points, spin-polarised): 23 min on 16 vCPUs (Intel Xeon).", "Together these used 78 vCPU-hours."]}}